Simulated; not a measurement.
{"formula": "Y6Rh5Pd", "space_group": "Cmmm", "property": "plasma frequency and Fermi velocity", "method": {"name": "r²SCAN", "program": "The DFT code and BoltzTraP2 26.3.1", "known_error": "In our tests on 28 metals, its plasma frequencies missed the measured ones by 13% in the median and were mostly too high, most of all in the magnets Fe and FeSn, at 1.7 and 2.6 times the measured."}, "notes": ["BoltzTraP2 interpolated the bands from 980 irreducible k-points. The sums over the Fermi surface are at 300 K, without spin–orbit coupling. The plasma frequency is Drude's, unscreened. All electrons are taken to have one mean free path λ, which isn't calculated. Correlations that make electrons heavier are left out."], "values": {"plasma_frequency_eV": 3.99, "rms_fermi_velocity_1e5_m_per_s": 5.05, "resistivity_times_mean_free_path_1e-16_ohm_m2": 18.1, "lowest_plasma_frequency_eV": 3.6, "highest_plasma_frequency_eV": 4.23, "resistivity_times_mean_free_path_along_best_axis_1e-16_ohm_m2": 17.1, "resistivity_times_mean_free_path_along_worst_axis_1e-16_ohm_m2": 19.0}, "structure": {"cell": {"a": 4.85, "b": 14.559, "c": 6.854}, "sites": [["Y", "4k", 0, 0, 0.2468], ["Y", "8n", 0, 0.3318, 0.2492], ["Rh", "2b", 0.5, 0, 0], ["Rh", "4i", 0, 0.1666, 0], ["Rh", "4j", 0, 0.1662, 0.5], ["Pd", "2c", 0.5, 0, 0.5]], "relaxed_in": "r²SCAN", "starting_structure": "a calculated one from the Alexandria database"}, "ground_state": {"method": "r²SCAN", "program": "dft", "energy_above_hull_meV_per_atom": 7, "magnetic_order": "none"}, "notes_on_the_results": {"notes": ["The plasma frequency is 4.23 eV along a, 4.12 along b and 3.60 along c, with a root mean square of 3.99. On their own k-mesh, these sums have 0.48 states per eV and atom at the Fermi level.", "The resistivity times λ is 17.1 × 10⁻¹⁶ Ω m² along a, 18.3 along b and 19.0 along c, with a harmonic mean of 18.1."]}, "run_times": {"this_property": ["r²SCAN single point with band energies, 7 runs (12 atoms, 192 k-points): from 12 s (bands at 70 k-points) to 47 s (bands at 980 k-points) on 16 vCPUs (AMD EPYC), summing to 2.8 min.", "BoltzTraP2, band interpolation and Boltzmann transport, 4 runs (12 atoms, 8 bands): from 6 s (70 irreducible k-points) to 11 s (980 irreducible k-points) on 4 vCPUs (AMD EPYC), summing to 33 s.", "Together these used 46 vCPU-minutes."]}}